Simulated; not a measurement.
{"material": "amorphous SiO₂/largely crystalline HfO₂ with an oxide layer of 50% Al and 50% Tm", "family": "dipole layers between amorphous silica and largely crystalline hafnia", "design": {"dopant": "Tm", "codopant": "Al", "share": 50}, "added_cations_1e14_per_cm2": {"Al": 3.63, "Tm": 3.63}, "method": "Learned potentials made this structure. NEP89 quenched the two films, and PET-MAD relaxed them, and then, with every mass set to 25 u, melted the middle of the stack at 5000 K, held it at 3200 K for 4.5 ps, cooled it to 1400 K in 9 ps and then to 100 K, and relaxed it. r²SCAN in our DFT code at 500 eV (PAW, Γ point, dipole correction) then relaxed it for up to 12 steps, towards 0.12 eV/Å. Atoms tagged 0 stayed where the potentials put them, and those tagged 2 moved as one body. The undoped stacks' and crystalline oxides' values were calculated beforehand in our DFT code, with the same PAW files. A threshold shift is the vacuum step of a blank, which is the same stack with a layer of HfO₂, less this stack's. The learned potential is poor for open 4f shells, so it melted Lu in place of Tm, and only the DFT relaxation tells the two apart. There Tm is trivalent, with its 4f electrons held in the core, so their levels are left out of the gap.", "check_against_measurements": "This method missed its check: for six elements, differences between mean shifts were 0.32 V off, where 0.25 was allowed and predicting no change gives 0.44. That supports a large change's direction, and not its size. The other quantities are unchecked. Measured with Al alone, in other stacks: +40 mV for each 10¹⁴/cm² (Suarez-Segovia et al., IEEE Electron Device Letters), and +0.12 V for 0.56 nm of its oxide (Zheng et al., IEEE Transactions on Electron Devices, 2022). No measured shift was compared for Tm.", "limits": "There is no silicon channel, gate metal or fixed charge, and the layer was put at the interface by hand. The potentials have no explicit long-range electrostatics. PET-MAD's energies favour large dipoles more than r²SCAN's do, so it probably exaggerates differences between layers. The slab's free faces can set its gap. The melt's height is fixed by an assumed volume for each oxide, which the added thickness mostly repeats.", "note": "This is one small glass. Its step scatters from glass to glass by 0.6 to 1.2 V, depending on the layer, so only the mean of many is a prediction. A state's shares are as our DFT code divides it among the atoms, and another division would give other shares.", "caution": "Some of these results are doubtful; see the notes after them.", "zero_of_the_shifts": "The blank only adds HfO₂ to HfO₂, which should shift nothing, yet its vacuum step lies 0.26 ± 0.05 V from that of the stack with no layer, for an unknown cause. So the zero of these shifts is unsure by about that much, and those from the blank were mostly more negative than the measured ones. This layer's mean shift is negative from the blank and positive from the stack with no layer, so the calculation doesn't show which way it moves a threshold.", "threshold_shift_of_all_cells_V": {"mean": -0.088, "standard_error": 0.086, "cells": 127, "mean_from_the_stack_with_no_layer": 0.173}, "r2SCAN": {"vacuum_step_hafnia_less_silica_eV": -2.593, "slab_gap_eV": 3.262, "highest_filled_state_shares": {"O": 0.93, "Si": 0.03, "Hf": 0.01, "Tm": 0.03, "Al": 0.0}, "lowest_empty_state_shares": {"O": 0.4, "Si": 0.0, "Hf": 0.6, "Tm": 0.0, "Al": 0.0}, "threshold_shift_V": 1.165, "largest_force_left_eV_per_angstrom": 0.067, "dopants": {"Al": {"effective_coordination_number": 4.17, "oxygen_bond_angstrom": 1.79, "share_of_its_oxygens_on_Si": 0.36, "share_of_its_oxygens_on_Hf": 0.5}, "Tm": {"effective_coordination_number": 4.7, "oxygen_bond_angstrom": 2.189, "share_of_its_oxygens_on_Si": 0.25, "share_of_its_oxygens_on_Hf": 0.62}}, "Si_O_Si_bridges": 41, "oxygens_on_one_Si": 14, "O_O_bonds": 0}, "structure_from_the_learned_potentials": {"cell_angstrom": [10.5, 10.5, 29.0], "elements": "O Si Si Si O O O Si O O O Si Si O Si O Si Si Si O Si O O Si O O O Si Si O O O O O Si O O Si O O Si O O O O Si O O Si O O O O Si O Si O O O Si Si O O Si O O O O O O O O O O O O O O O Hf O O O Hf O O O Hf O O Hf O Hf O O O O Hf O O O Hf O O Hf O O Hf Hf Hf O O O Hf O Hf O O O O O Hf Hf Hf Hf O O O Hf Hf O O Hf O O O Hf Hf Hf O Hf O O O Tm O O O O O Al O Al Tm O O O Al O Tm Al Tm O O", "tags": "00111100000110111001000110100110001110100111110011010100111110001101111012212111111212121221211121122221122121122121221212122111122212221121222111111111111111111111", "positions_angstrom": [[3.377, 3.662, 5.963], [4.443, 4.417, 6.946], [7.269, 6.694, 9.076], [3.687, 0.775, 12.251], [9.487, 6.27, 11.29], [5.021, 5.113, 13.079], [4.053, 10.207, 8.411], [3.452, 9.07, 7.408], [10.32, 10.194, 5.776], [0.429, 7.787, 7.059], [9.6, 4.135, 7.274], [4.923, 8.651, 12.104], [5.009, 10.362, 9.693], [0.727, 4.237, 5.319], [8.338, 1.332, 14.511], [4.237, 0.829, 10.724], [1.664, 5.67, 14.669], [1.226, 7.245, 8.408], [0.24, 4.218, 8.393], [3.218, 7.208, 17.74], [5.361, 7.169, 6.891], [0.87, 9.965, 8.231], [9.397, 2.346, 5.285], [9.601, 7.745, 10.564], [0.829, 1.296, 9.956], [4.699, 8.564, 6.504], [8.357, 2.135, 10.195], [9.644, 3.925, 5.687], [10.428, 0.563, 8.906], [0.235, 4.93, 14.819], [9.076, 10.372, 9.482], [4.219, 6.012, 6.824], [7.773, 5.666, 7.918], [6.551, 6.678, 5.899], [1.439, 2.108, 11.19], [5.23, 3.354, 10.922], [10.059, 3.98, 9.786], [0.819, 9.331, 6.731], [4.337, 1.911, 13.156], [2.749, 7.837, 8.246], [1.814, 3.294, 6.165], [8.442, 7.755, 9.39], [2.1, 1.054, 12.221], [1.498, 7.204, 15.107], [7.613, 5.987, 13.221], [3.741, 5.788, 12.353], [6.019, 4.172, 6.554], [0.948, 5.666, 8.504], [7.769, 0.636, 10.095], [6.438, 0.442, 9.167], [9.992, 1.498, 7.653], [9.226, 8.744, 11.771], [1.41, 1.772, 5.755], [3.926, 3.903, 10.118], [2.364, 9.515, 6.28], [7.235, 5.285, 6.409], [3.996, 7.38, 12.401], [2.562, 3.094, 10.566], [0.545, 7.829, 9.812], [9.325, 3.168, 10.956], [8.069, 5.64, 11.727], [4.112, 3.984, 8.471], [5.928, 7.349, 8.419], [10.37, 1.303, 6.071], [6.978, 5.989, 10.536], [0.106, 2.757, 11.863], [1.483, 3.366, 7.763], [7.269, 0.21, 11.546], [5.158, 8.963, 10.543], [8.248, 4.026, 11.807], [3.607, 5.377, 10.792], [8.346, 4.826, 5.292], [10.088, 1.542, 18.009], [3.419, 5.355, 21.897], [10.418, 0.104, 21.894], [8.522, 4.394, 16.142], [6.918, 7.883, 21.707], [5.487, 3.869, 19.79], [5.01, 3.312, 15.248], [3.601, 8.034, 19.535], [7.245, 10.349, 18.583], [3.171, 4.273, 18.325], [4.114, 9.832, 12.87], [10.419, 3.881, 23.283], [8.503, 6.687, 20.005], [8.667, 2.588, 23.654], [1.65, 6.877, 19.865], [1.668, 1.218, 22.177], [3.101, 9.798, 18.805], [5.168, 7.84, 23.662], [3.419, 3.88, 23.28], [9.819, 1.833, 14.216], [5.17, 1.217, 22.177], [10.453, 6.78, 17.681], [0.044, 9.525, 18.387], [8.736, 1.423, 20.087], [3.417, 2.629, 21.693], [10.236, 7.824, 19.457], [5.098, 1.351, 20.071], [1.672, 5.028, 23.714], [3.418, 0.102, 21.891], [8.669, 6.473, 22.194], [1.668, 2.587, 23.647], [3.636, 1.708, 17.894], [6.83, 3.247, 16.179], [8.669, 10.284, 23.711], [10.419, 5.357, 21.901], [7.07, 8.474, 19.699], [10.418, 9.137, 23.289], [3.421, 3.265, 16.463], [5.198, 7.228, 15.173], [5.169, 2.586, 23.649], [10.411, 2.633, 21.696], [5.683, 3.249, 12.892], [5.169, 5.027, 23.712], [1.756, 5.766, 17.902], [10.41, 7.884, 21.708], [8.666, 7.841, 23.669], [1.671, 2.014, 19.921], [6.917, 2.631, 21.694], [5.272, 6.665, 20.039], [8.668, 1.221, 22.179], [6.911, 2.335, 19.544], [5.171, 6.469, 22.19], [6.92, 3.88, 23.282], [8.186, 3.88, 19.286], [5.264, 9.259, 16.809], [6.942, 7.335, 18.028], [5.078, 0.136, 18.209], [3.419, 9.136, 23.286], [6.921, 5.356, 21.899], [1.67, 10.283, 23.708], [10.287, 2.866, 19.49], [5.168, 10.283, 23.709], [1.666, 7.841, 23.661], [8.67, 5.029, 23.715], [6.705, 5.4, 19.063], [3.638, 2.824, 19.627], [6.919, 9.135, 23.288], [0.478, 4.233, 18.304], [1.669, 6.47, 22.191], [6.92, 0.103, 21.894], [3.416, 7.881, 21.705], [6.148, 2.041, 17.707], [1.658, 0.463, 17.599], [2.51, 5.062, 15.989], [8.014, 10.322, 14.108], [7.685, 7.527, 15.387], [1.752, 2.355, 16.156], [8.865, 9.244, 20.065], [7.905, 9.508, 12.599], [8.189, 1.671, 16.119], [9.099, 0.098, 18.818], [3.284, 8.27, 15.779], [2.428, 5.428, 13.259], [6.177, 4.817, 17.324], [2.435, 10.032, 16.025], [6.544, 7.053, 14.054], [5.243, 9.239, 19.754], [9.352, 6.264, 15.845], [6.296, 7.866, 16.462], [10.194, 2.938, 15.9], [7.197, 2.482, 14.013], [6.403, 8.391, 12.82]]}, "structure_after_r2SCAN": {"cell_angstrom": [10.5, 10.5, 29.0], "elements": "O Si Si Si O O O Si O O O Si Si O Si O Si Si Si O Si O O Si O O O Si Si O O O O O Si O O Si O O Si O O O O Si O O Si O O O O Si O Si O O O Si Si O O Si O O O O O O O O O O O O O O O Hf O O O Hf O O O Hf O O Hf O Hf O O O O Hf O O O Hf O O Hf O O Hf Hf Hf O O O Hf O Hf O O O O O Hf Hf Hf Hf O O O Hf Hf O O Hf O O O Hf Hf Hf O Hf O O O Tm O O O O O Al O Al Tm O O O Al O Tm Al Tm O O", "tags": "00111100000110111001000110100110001110100111110011010100111110001101111012212111111212121221211121122221122121122121221212122111122212221121222111111111111111111111", "positions_angstrom": [[3.377, 3.662, 5.963], [4.443, 4.417, 6.946], [7.28, 6.711, 9.061], [3.757, 0.832, 12.269], [9.514, 6.289, 11.26], [5.173, 5.137, 12.96], [4.053, 10.207, 8.411], [3.452, 9.07, 7.408], [10.32, 10.194, 5.776], [0.429, 7.787, 7.059], [9.6, 4.135, 7.274], [5.052, 8.728, 12.081], [5.023, 10.402, 9.67], [0.727, 4.237, 5.319], [8.604, 1.469, 14.47], [4.254, 0.846, 10.724], [1.896, 5.846, 14.561], [1.226, 7.245, 8.408], [0.24, 4.218, 8.393], [3.5, 7.489, 17.57], [5.361, 7.169, 6.891], [0.87, 9.965, 8.231], [9.397, 2.346, 5.285], [9.622, 7.769, 10.548], [0.866, 1.274, 9.956], [4.699, 8.564, 6.504], [8.36, 2.184, 10.126], [9.644, 3.925, 5.687], [10.428, 0.563, 8.906], [0.487, 5.097, 14.759], [9.076, 10.388, 9.493], [4.219, 6.012, 6.824], [7.773, 5.666, 7.918], [6.551, 6.678, 5.899], [1.462, 2.124, 11.178], [5.244, 3.343, 10.906], [10.054, 4.027, 9.786], [0.819, 9.331, 6.731], [4.497, 1.919, 13.166], [2.749, 7.837, 8.246], [1.814, 3.294, 6.165], [8.45, 7.778, 9.386], [2.171, 1.133, 12.248], [1.698, 7.394, 14.945], [7.708, 6.015, 13.2], [3.91, 5.839, 12.251], [6.019, 4.172, 6.554], [0.948, 5.666, 8.504], [7.775, 0.685, 10.065], [6.443, 0.498, 9.151], [9.992, 1.498, 7.653], [9.299, 8.775, 11.767], [1.41, 1.772, 5.755], [3.95, 3.913, 10.104], [2.364, 9.515, 6.28], [7.235, 5.285, 6.409], [4.172, 7.427, 12.375], [2.559, 3.153, 10.57], [0.561, 7.847, 9.804], [9.324, 3.186, 10.921], [8.098, 5.66, 11.69], [4.112, 3.984, 8.471], [5.928, 7.349, 8.419], [10.37, 1.303, 6.071], [6.993, 6.022, 10.53], [0.097, 2.745, 11.817], [1.483, 3.366, 7.763], [7.329, 0.294, 11.546], [5.251, 9.018, 10.52], [8.23, 4.039, 11.769], [3.705, 5.428, 10.709], [8.346, 4.826, 5.292], [10.413, 1.796, 17.869], [3.763, 5.634, 21.747], [10.762, 0.384, 21.744], [8.788, 4.638, 16.021], [7.262, 8.162, 21.556], [5.817, 4.128, 19.664], [5.286, 3.509, 15.096], [3.931, 8.286, 19.369], [7.569, 10.603, 18.438], [3.471, 4.531, 18.207], [4.185, 9.862, 12.874], [10.763, 4.16, 23.132], [8.847, 6.958, 19.864], [9.011, 2.867, 23.504], [1.988, 7.126, 19.734], [2.012, 1.497, 22.026], [3.426, 10.058, 18.677], [5.511, 8.119, 23.512], [3.763, 4.159, 23.129], [10.097, 1.944, 14.197], [5.514, 1.496, 22.026], [10.767, 7.028, 17.558], [0.372, 9.783, 18.244], [9.068, 1.677, 19.939], [3.761, 2.908, 21.543], [10.569, 8.086, 19.314], [5.438, 1.606, 19.929], [2.016, 5.307, 23.563], [3.762, 0.381, 21.74], [9.012, 6.752, 22.043], [2.011, 2.866, 23.497], [3.955, 1.962, 17.752], [7.12, 3.472, 16.034], [9.013, 10.563, 23.56], [10.763, 5.636, 21.751], [7.401, 8.73, 19.546], [10.761, 9.416, 23.139], [3.715, 3.518, 16.334], [5.447, 7.356, 15.144], [5.512, 2.866, 23.498], [10.755, 2.912, 21.545], [5.838, 3.273, 12.845], [5.513, 5.306, 23.562], [2.074, 6.023, 17.768], [10.753, 8.163, 21.557], [9.01, 8.12, 23.518], [2.004, 2.268, 19.785], [7.261, 2.91, 21.544], [5.609, 6.935, 19.889], [9.012, 1.5, 22.029], [7.24, 2.593, 19.396], [5.514, 6.748, 22.04], [7.264, 4.159, 23.131], [8.498, 4.138, 19.12], [5.562, 9.513, 16.644], [7.268, 7.581, 17.877], [5.4, 0.383, 18.052], [3.762, 9.415, 23.135], [7.264, 5.635, 21.748], [2.014, 10.562, 23.557], [10.626, 3.113, 19.353], [5.511, 10.562, 23.558], [2.01, 8.12, 23.51], [9.014, 5.308, 23.564], [7.014, 5.638, 18.896], [3.977, 3.076, 19.474], [7.262, 9.414, 23.138], [0.792, 4.476, 18.166], [2.013, 6.749, 22.04], [7.263, 0.382, 21.744], [3.76, 8.16, 21.555], [6.435, 2.301, 17.582], [1.986, 0.718, 17.453], [2.804, 5.319, 15.867], [8.272, 10.454, 14.086], [7.932, 7.748, 15.234], [2.062, 2.606, 16.05], [9.195, 9.507, 19.921], [8.037, 9.627, 12.593], [8.462, 1.891, 16.063], [9.42, 0.348, 18.666], [3.533, 8.498, 15.532], [2.594, 5.507, 13.153], [6.427, 5.037, 17.188], [2.725, 10.263, 15.877], [6.75, 7.179, 13.999], [5.574, 9.49, 19.588], [9.64, 6.522, 15.71], [6.567, 8.102, 16.338], [10.465, 3.145, 15.829], [7.432, 2.564, 13.942], [6.537, 8.514, 12.794]]}, "notes_on_the_results": {"known_limit": "Where our DFT code holds a lanthanide's 4f shell in the core, it uses pslibrary's PAW files with an added f projector. That projector was set by agreement with VASP, so a repeat in VASP isn't wholly independent. "}, "run_times": ["melt and quench of 2 cells with the learned potential PET-MAD, 64 runs (164 atoms): 3,037 to 5,929 s each on 4 vCPUs (AMD EPYC, Intel Xeon).", "r²SCAN relaxation in our DFT code, 127 runs (164 atoms): 94 to 840 s each on 16 vCPUs (AMD EPYC, Intel Xeon).", "HSE06 single point in our DFT code, 4 runs (164 atoms): 530 to 1,198 s each on 16 vCPUs (AMD EPYC, Intel Xeon)."]}